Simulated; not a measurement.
{"formula": "NiP2", "space_group": "C2/c", "property": "relaxed structure and ground state", "method": {"name": "optB86b-vdW", "program": "VASP 6.6.1", "in_general": "The crystal is relaxed with density functional theory in VASP, a plane-wave PAW code, using optB86b-vdW, a nonlocal van der Waals functional, with spin. DFT starts from a learned potential's guess (PET-MAD or PET-OMat) where that lies near the starting structure, and from the starting structure too where the guess goes far. A few collinear magnetic orders are tried wherever a moment survives, and the relaxation keeps the starting symmetry unless such an order lowers it. All this is at 0 K, for perfectly ordered crystals, without zero-point energy, spin–orbit coupling or a Hubbard U. VASP gives the energies, forces and stresses, and our own optimiser moves the atoms and the cell, with the stress corrected for the finite cutoff."}, "values": {"volume_Å3_per_atom": 14.63, "density_g_per_cm3": 4.56, "formation_energy_eV_per_atom": -0.392, "band_gap_eV": 0.33, "least_direct_gap_eV": 0.36, "magnetic_order": "none"}, "structure": {"cell": {"a": 6.405, "b": 5.609, "c": 5.62, "beta": 119.58}, "sites": [["Ni", "4c", 0.25, 0.25, 0], ["P", "8f", 0.1991, 0.114, 0.3347]], "relaxed_in": "optB86b-vdW", "starting_structure": "a measured one from the Crystallography Open Database", "before_relaxation": {"space_group": "C2/c", "cell": {"a": 6.352, "b": 5.604, "c": 5.621, "beta": 119.62}, "sites": [["Ni", "4c", 0.25, 0.25, 0], ["P", "8f", 0.1995, 0.1153, 0.3361]]}}, "measured": ["Measured at an unlisted temperature: a = 6.352 Å, b = 5.604 Å, c = 5.621 Å and β = 119.62° (Kristallografiya 45, 974, 2000; COD 1526196). The relaxed volume is 0.9% larger. In the measured cell, the relaxed fractional coordinates put every atom within 0.01 Å of its measured place."], "notes_on_the_results": {"notes": ["Relaxed NiP₂: space group C2/c, 6 atoms in the primitive cell, 14.63 Å³ per atom, 4.56 g/cm³", "Neighbours: Ni has 4 P at 2.20 Å [NiP₄ square]. P has 2 Ni at 2.20 Å and 2 P at 2.24 Å. The shortest Ni–Ni distance is 3.04 Å.", "Formation energy: −0.392 eV per atom, from ferromagnetic fcc Ni (space group Fm-3m) and black P (space group Cmce; measured enthalpies start from red P or else from white P, which lies higher).", "Magnetism: no moments survive from a start with parallel spins.", "Band gap (optB86b-vdW): 0.33 eV, indirect, from a point near k = (0.44, 0.2, −0.41) to a point near k = (0.49, 0, −0.61). The least direct gap is 0.36 eV, at a point near k = (0.5, 0, −0.59). Here k is in the reciprocal axes of the conventional cell."]}, "run_times": {"this_calculation": ["VASP, optB86b-vdW single point, 3 runs (6 atoms): from 36 s (60 k-points, spin-polarised, light settings) to 41 s (243 k-points) on 16 vCPUs (AMD EPYC), summing to 2.0 min.", "The learned potential PET-OMat, finite-difference Hessian to precondition DFT's relaxation (6 atoms): 5 s on 4 vCPUs (AMD EPYC).", "VASP, optB86b-vdW relaxation (6 atoms, 120 k-points, 4 steps): 93 s on 16 vCPUs (Intel Xeon).", "VASP, optB86b-vdW single point with band energies (6 atoms, 240 k-points, bands at 688 k-points): 2.3 min on 16 vCPUs (AMD EPYC).", "Together these used 94 vCPU-minutes."]}}